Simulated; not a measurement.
{"fragment": "Ni(CH3CH(CH2)NCHCHNCH(CH3)CH3)", "formula": "NiC8H15N2", "face": "NiAl(100)", "about": "Part of a network of reactions for the thermal atomic layer deposition of NiAl on itself. The slab was cut from the crystal at rev-vdW-DF2's lattice (a = 2.881 Å), and is 8.6 Å thick, with its lowest 57% of atoms held and Al outermost. In rev-vdW-DF2 its surface energy is 26% above that of the lowest face that was tried, (110), at chemical potentials midway between those of the film's equilibria with its two neighbouring solids. In rev-vdW-DF2's tests of this slab with Cl, CO and an adatom, a finer k-mesh than the energies' moved an energy of adsorption by up to 0.02 eV (1.4%), a wider cell (where the site was the same) by 0.007 eV (0.4%), and more held layers by 0.03 eV (1.9%), where the percentages are of those energies' mean size.", "method": "Plane-wave PAW DFT. rev-vdW-DF2 made the structures and vibrations, from starts that learned potentials proposed, and r²SCAN+rVV10, optB88-vdW and RPBE are single points on those structures. optB88-vdW is close kin to rev-vdW-DF2, so their agreement shows little, and RPBE has no dispersion, so it binds large fragments too weakly. A star marks what is adsorbed. Each fragment is alone in its cell on a clean face, where a film that grows is crowded and rough. Energies are electronic, with no zero-point energy unless they say so. The slab is Al72Ni54, with its lowest 72 atoms held, in a cell of 1.49 nm² by 27.5 Å, with a dipole correction. Its k-mesh is 2×2 shifted for structures and 3×3 shifted for energies, which are extrapolated from a Gaussian smearing of 0.2 eV. Each energy had a search for lower electronic states. rev-vdW-DF2's also tested for a magnet, and the other methods have spin only where it found one. Free molecules and solids were relaxed in rev-vdW-DF2 too, in cells and meshes of their own, and each method has one cutoff for them and the slab. Atoms count as bonded within 1.22 times the sum of their covalent radii plus 0.1 Å, and hollows of different stacking aren't told apart. Wavenumbers are with the slab held still, so by the reduced mass the stretch of a bond to one of its atoms is too low, by up to about half where that atom is much the lighter.", "search": "The learned potential PET-MAD relaxed 112 starts, which were made by docking it at random sites. It then tried 96 changes to the lowest. Another learned potential relaxed 144 more starts. DFT relaxed 4 of the proposed structures.", "known_errors": ["Against 9 binding energies of H, O and small molecules on Ru, Rh and Ir, derived from measurements, the mean absolute error was 0.33 eV (29% of the mean size) in rev-vdW-DF2, 0.49 (43%) in r²SCAN+rVV10, 0.33 (29%) in optB88-vdW and 0.29 (25%) in RPBE. In rev-vdW-DF2, all of them were too strong. RPBE's error is mostly that of NH₃ and two alkanes, which it binds too weakly or not at all. In rev-vdW-DF2, 7 differences between them of over 0.2 eV (0.61 on average) were 25% off, and 100% had the right sign. So rev-vdW-DF2 missed our pass mark (0.2 eV and 25%, with differences under 50% off and 85% right in sign). Trends between faces are barely tested. No measured case had a halogen, a precursor or a large ligand, or was on Mo or a compound.", "In all 26 whole reactions that were checked against tabulated enthalpies (of metal halides, carbonyls and RuO₄), all four methods put the way from the gaseous precursor to the film too far uphill, by a mean 1.6 to 1.9 eV a molecule (47% to 57% of the mean size). Their spread doesn't show this error, and how it's shared among the steps is unknown.", "A random 75 early fragments were searched again, about three times as hard and from another seed. In rev-vdW-DF2 that found a state over 0.1 eV lower (3% of a mean formation energy) in 6 of them, by at most 0.8 eV. The larger ones among them had had about 50 to 65 starts on PET-MAD, where later ones have 112."], "first_starts_that_became_something_else_on_PET-MAD": {"Ni(CH3CH(CH3)NCHCNCH(CH2)CH3)* + H*": 3, "Ni(cyclo[CH(CH3)CH2N(CH(CH3)2)CHCHN])*": 2, "Ni(CH3CH(CH3)NCHCHN)* + CH3CHCH2*": 2, "Ni(CH3CH(CH2)NCHCNCH(CH3)CH3)* + H*": 1, "others": 4}, "formation_energy_eV": {"reaction": "Ni(solid) + 8 CH4(g) + 2 NH3(g) → Ni(CH3CH(CH2)NCHCHNCH(CH3)CH3)* + 11.5 H2(g)", "rev-vdW-DF2": 4.09, "r²SCAN+rVV10": 4.98, "optB88-vdW": 3.82, "RPBE": 7.45, "range": "3.63 eV, 71% of their mean size (1.16 eV without RPBE)", "signs": "agree"}, "in_rev-vdW-DF2": {"bonded": "Ni to 4 Al and 1 Ni; C to 1 Al (×2); N to 1 Al; N to 2 Al", "bonds_to_the_slab_Å": {"Ni1–Al(s)": [2.35, 2.37, 2.39, 2.41], "Ni1–Ni(s)": [2.77], "C2–Al(s)": [2.03], "N11–Al(s)": [2.11], "C14–Al(s)": [2.34], "N16–Al(s)": [1.96, 2.17]}, "own_bonds_Å": {"C2–C5": 1.53, "C5–C7": 1.53, "Ni1–N11": 2.03, "C5–N11": 1.51, "N11–C12": 1.35, "C12–C14": 1.41, "C14–N16": 1.46, "N16–C17": 1.5, "C17–C19": 1.53, "C17–C23": 1.52}, "bader_charge_e": -3.69, "bader_charges_e": {"Ni1": -1.3, "C2": -0.63, "C5": 0.29, "C7": 0.02, "N11": -1.28, "C12": 0.44, "C14": -0.07, "N16": -1.43, "C17": 0.3, "C19": 0.01, "C23": 0.01}, "work_function_eV": {"clean": 4.24, "with_it": 3.64}, "d_band_centre_of_the_bonded_atoms_when_clean_eV": -1.97, "largest_move_of_a_slab_atom_Å": 0.22, "poses_and_their_eV_above_it_on_the_structures_mesh": [["Ni to 4 Al and 1 Ni; C to 1 Al (×2); N to 1 Al; N to 2 Al", 0.0], ["Ni to 4 Al and 1 Ni; C to 1 Al; N to 1 Al (×2)", 0.19], ["Ni to 4 Al and 1 Ni; C to 1 Al; N to 2 Al; N to 1 Al", 0.35], ["Ni to 4 Al; C to 1 Al (×3); N to 1 Al (×2)", 0.49]], "structure_Å": "Ni1 0.00 0.00 1.27; C2 1.83 -3.67 2.15; H3 1.19 -4.48 2.55; H4 2.82 -3.83 2.60; C5 1.32 -2.30 2.62; H6 2.04 -1.54 2.26; C7 1.23 -2.15 4.14; H8 2.22 -2.31 4.59; H9 0.88 -1.15 4.41; H10 0.55 -2.90 4.58; N11 0.01 -1.90 1.98; C12 -1.02 -2.70 2.31; H13 -0.79 -3.61 2.87; C14 -2.37 -2.59 1.91; H15 -3.02 -3.30 2.44; N16 -3.05 -1.36 1.53; C17 -3.66 -0.65 2.70; H18 -4.17 0.23 2.25; C19 -4.73 -1.48 3.41; H20 -4.30 -2.33 3.97; H21 -5.47 -1.88 2.70; H22 -5.27 -0.85 4.14; C23 -2.61 -0.14 3.68; H24 -1.85 0.47 3.16; H25 -3.08 0.48 4.46; H26 -2.09 -0.98 4.18; Ni(s) -0.08 0.13 -1.50; Al(s) -0.04 2.08 0.13; Al(s) 2.01 0.19 -0.01; Al(s) -2.11 -0.02 0.10; Al(s) 0.01 -1.89 -0.12; Al(s) 2.01 -3.90 0.14; Al(s) -2.06 -3.87 -0.02; Al(s) -4.11 -1.84 -0.05"}, "run_times": ["a search for a fragment's poses with the learned potential PET-MAD (152 atoms): 1,599 s on 16 vCPUs (Intel Xeon).", "relaxations with a learned potential, and not DFT (152 atoms): 40 s on one shared H100.", "rev-vdW-DF2 relaxation of a slab, 5 runs (126 to 152 atoms): 69 to 1,223 s each on 16 vCPUs (AMD EPYC, Intel Xeon).", "rev-vdW-DF2 single point on a slab, with a search for lower electronic states, 3 runs (126 to 152 atoms): 41 to 2,544 s each on 16 vCPUs (AMD EPYC, Intel Xeon).", "r²SCAN+rVV10 single point on a slab, with a search for lower electronic states, 2 runs (126 to 152 atoms): 311 to 924 s each on 16 vCPUs (Intel Xeon).", "optB88-vdW single point on a slab, with a search for lower electronic states, 2 runs (126 to 152 atoms): 211 to 259 s each on 16 vCPUs (Intel Xeon).", "RPBE single point on a slab, with a search for lower electronic states, 2 runs (126 to 152 atoms): 77 to 196 s each on 16 vCPUs (AMD EPYC, Intel Xeon).", "rev-vdW-DF2 force constants of an adsorbate by finite differences in the DFT code, 5 runs (152 atoms): 946 to 2,512 s each on 16 vCPUs (AMD EPYC, Intel Xeon)."]}